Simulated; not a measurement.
{"formula": "Sr3Ga2Si2", "space_group": "Immm", "property": "electric field gradients and quadrupole couplings", "method": {"name": "r²SCAN", "program": "dft", "known_error": "In our tests on 74 crystals, 83 quadrupole couplings of various elements lay typically 10% from the measured ones, and within 25% four times in five, though small ones can be far off."}, "notes": ["The gradients are for atoms at rest. Vzz is the tensor's principal value of largest size. A coupling is the size of eQVzz/h, for the isotope's tabulated quadrupole moment Q (Stone, IAEA, INDC(NDS)-0833, 2021). A site's number counts its element's sites in the structure's order."], "caution": "Some of these results are doubtful; see the notes after them.", "structure": {"cell": {"a": 4.162, "b": 4.788, "c": 18.932}, "sites": [["Sr", "2a", 0, 0, 0], ["Sr", "4j", 0.5, 0, 0.1833], ["Ga", "4i", 0, 0, 0.4353], ["Si", "4j", 0.5, 0, 0.3629]], "relaxed_in": "r²SCAN", "starting_structure": "a calculated one, made by putting other elements into a structure from the Materials Project or the Crystallography Open Database and relaxing it with the learned potential PET-OMat"}, "values": {"sites": {"Sr1": {"Vzz_1e21_V_per_m2": -2.8, "asymmetry": 0.74, "isotope": "87Sr", "quadrupole_coupling_size_MHz": 20.7, "highest_NQR_line_MHz": 3.29}, "Sr2": {"Vzz_1e21_V_per_m2": -0.52, "asymmetry": 0.06, "isotope": "87Sr", "quadrupole_coupling_size_MHz": 3.81, "highest_NQR_line_MHz": 0.635}, "Ga": {"Vzz_1e21_V_per_m2": 2.73, "asymmetry": 0.89, "Vzz_axis": "along b", "isotope": "69Ga", "quadrupole_coupling_size_MHz": 11.3, "highest_NQR_line_MHz": 6.35}, "Si": {"Vzz_1e21_V_per_m2": -1.6, "asymmetry": 0.91}}}, "ground_state": {"method": "r²SCAN", "program": "dft", "energy_above_hull_meV_per_atom": 0, "magnetic_order": "none"}, "notes_on_the_results": {"notes": ["By Löwdin's projections, Ga's p orbital along the axis of Vzz holds 0.84 electrons, and the two across it 0.74 each on average. These counts move charge from anions to cations, so they compare only between sites with like neighbours, and to about 0.03 electron. In our tests an imbalance of under 0.2 electron followed the gradient poorly.", "At Sr1, Sr2 and Si, a coarser mesh of k-points may change the gradient by up to a quarter, or by 0.04 × 10²¹ V/m² where it is small.", "Where the asymmetry is near 1, Vzz's sign and axis say little."]}, "run_times": {"this_property": ["r²SCAN single point with electric field gradients, 2 runs (7 atoms): 11 s (1,125 k-points) and 16 s (2,160 k-points) on 16 vCPUs (AMD EPYC).", "r²SCAN single point (7 atoms, 512 k-points): 36 s on 4 vCPUs (AMD EPYC).", "Together these used 9.6 vCPU-minutes."]}}